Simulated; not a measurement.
{"series": "Guests put into the same voids of amorphous Ta₄N₅, in which only the guest changes", "guest": "Zr", "host": "amorphous Ta₄N₅", "what": "One extra Zr atom, put in turn into each cell's roomiest void and the roomiest that lies 4.5 Å or more from that, and the lowest way that was found out of the place in which it comes to rest. That can be the site of a host atom, which it has pushed away. These are single hops, often uphill or with neighbours moving too, and not a path across the film.", "method": "Plane-wave PAW DFT in our DFT code, in neutral cells at the host's own lattice, with a Gaussian smearing of 0.1 eV and no vibrational terms. r²SCAN relaxed the atoms to about 0.025 eV/Å, and ran climbing-image elastic bands to 0.06, at the one k-point (¼, ¼, ¼) and without the program's default test that a top has only one unstable direction. Its energies are single points with a search for lower electronic states, on a shifted 2×2×2 mesh, with a smooth cutoff centred on 510 eV, and are extrapolated to no smearing. PBEsol and RPBE have the same structures, scaled to the host's volume in that functional, with no relaxation or search of their own, so a very low barrier can come out negative. They start from r²SCAN's state, or for a foreign guest from V to Ni afresh, with a moment on it.", "search": "The learned potential PET-MAD-S 1.6 let the guest fall, up to six times, to any lower state that it found within 2 Å or behind a barrier under 0.3 eV. It then pulled it in up to 16 directions until it rested in a well 2 Å or more away, and relaxed up to six of those paths. r²SCAN ran up to four of the lowest. From r²SCAN's start, another learned potential then made bands to up to 32 points around the guest, and r²SCAN ran up to three of the lowest. Where r²SCAN met a lower start, both searches proposed again from there, for up to six rounds in all. r²SCAN's lowest band from the last start that moves the guest 1.8 Å or more is given, with any that ends in a well preferred. In 3 of the voids a like guest's result pointed to a much lower path or site, so its path, or its whole structure with this guest in its place, was tried too, with more rounds from any lower start. ", "definitions": "The solution energy is the cell's with the guest, less the host's and that of an atom of the guest's element. Where the host relaxed to a lower state once the guest was taken out, that state is the reference (host_settled_by_eV). The barrier is the path's top over its start, and the top over the element is the sum of those two. Any settling of the glass along the path counts in its top and end. An element's reference is its crystal, relaxed in each functional: hexagonal close-packed Zr. A rate is (kT/h) exp(−barrier/kT), with that prefactor assumed, for a guest that is already at the start. It ignores the hop back, and so is no rate of diffusion. Neighbours lie within 0.45 Å of the sum of the two covalent radii. Charges and volumes are Bader's, and are null where the program warned of unstable basins at or beside the guest, and for Be, whose charges proved erratic. Moments are Hirshfeld's, and in a host that is otherwise no magnet a small one on the cell alone may be an artefact. atoms_near lists those within 3.6 Å of the guest, by their x, y and z from it in Å. band is at the one k-point, and gives each image's distance of the guest from its start in Å, and its energy in eV. Of the other bands, an unfinished one was usually stopped as too high, so its top is no saddle, and one to no well ends under 0.05 eV below its top. band's_warnings are the program's own codes. estimated_change_at_a_relaxed_volume_eV comes from the pressures and the bulk modulus, and isn't included in any value.", "lab_check": "This missed its check. It rests on three loose measurements of Cu's activation energy, with a mark of 25% on average. The last probably includes the energy of solution, and our mean top over the element is 58% under it. We found no value that we could use for amorphous Ta–N, Ta–Si–N, Ti–Si–N, W–N or a carbide. In 32 scored cases in metallic glasses the same barrier was on average 53% off, and too low in all. So these single hops' barriers and rates shouldn't be taken for those of long-range diffusion. No solution energy was checked.", "known_errors": "Sites differ, so in nitrides and carbides a case's mean solution energy has a standard error of about 0.24 eV (34% of its typical size), and its mean barrier one of 0.23 eV (18%). In other hosts those are 0.16 eV (26%) and 0.18 eV (16%). A missed path leaves a barrier too high, and a missed site leaves a solution energy too high and usually its barrier too low. A settling of the glass that no run exposed counts as binding, and leaves a solution energy too low. The later rounds of the search lowered the first round's top by over 0.1 eV in 161 of 791 voids. In 5% of hops the motion across the top is chiefly the host's, so the barrier of the guest's own step may differ. In 15 cases, a search twice as hard from another seed moved 90 solution energies by a mean of 0.24 eV (31% of their mean size): 22 down and 14 up by over 0.1 eV, and at worst by 2.0. It moved 88 barriers by a mean of 0.29 eV (22% of their mean size): 22 down and 24 up by over 0.1 eV, and at worst by 2.5. It moved those 15 cases' mean barriers by a mean of 0.16 eV (12% of their mean size). Going from the one k-point to the mesh moved 1309 barriers of voids and vacancies by a mean of 0.05 eV (5% of their mean size), and a 3×3×3 mesh then moved 16 voids' barriers by a mean of 0.02 eV (1% of their mean size). VASP's r²SCAN, on the same structures, differed from 23 barriers by a mean of 0.005 eV (0.5% of their mean size). The test of a top's order left 13 voids' barriers unchanged, 12 of them in metallic glasses. Three more, in trial cells of nitrides, gave no comparison, as the repeat found a lower start. No larger cell was tried.", "the_host": {"cells": "3 periodic cells with no surface, chosen from four or five for a low energy and no strong Bragg peak, though so small a cell can be partly ordered or demixed. Learned potentials quenched them from the melt (NEP89, under 1 GPa, at about 600 K/ps), with springs to keep hot anions from pairing. The learned PET-MAD-S 1.6 annealed each briefly and kept whichever of 330 or more local disturbances, swaps of unlike atoms among them, lowered it, and r²SCAN relaxed it to about zero stress. Such a glass can still settle further, and a deposited film can be more porous, less pure or crystalline.", "atoms_in_a_cell": {"N": 65, "Ta": 52}, "in_r²SCAN_without_spin": {"density_g_cm3": 12.26, "one_cell's_rough_bulk_modulus_GPa": 240, "states_at_the_Fermi_level_per_eV_and_atom": 0.22, "mean_Bader_charges_e": {"N": -1.66, "Ta": 2.08}}}, "over_the_voids": {"solution_energy_eV": {"count": 6, "mean": {"PBEsol": -1.85, "RPBE": -1.06}, "r²SCAN's_range": [-1.84, -0.44], "r²SCAN's_standard_error": 0.2, "methods'_agreement_beyond_0.05_eV": {"on_each_member's_sign": {"agree": 6, "disagree": 0}, "on_each_pair's_order": {"agree": 14, "disagree": 1}}}, "barrier_eV": {"count": 6, "mean": {"PBEsol": 1.65, "RPBE": 1.4}, "r²SCAN's_range": [0.67, 2.65], "r²SCAN's_standard_error": 0.3, "methods'_agreement_beyond_0.05_eV": {"on_each_member's_sign": {"agree": 6, "disagree": 0}, "on_each_pair's_order": {"agree": 14, "disagree": 1}}}, "top_over_the_element_eV": {"count": 6, "mean": {"r²SCAN": 0.14, "PBEsol": -0.2, "RPBE": 0.34}, "r²SCAN's_range": [-0.58, 1.34], "r²SCAN's_standard_error": 0.29, "methods'_agreement_beyond_0.05_eV": {"on_each_member's_sign": {"agree": 4, "disagree": 2}, "on_each_pair's_order": {"agree": 13, "disagree": 0, "too_close_to_tell": 2}}}}, "voids": [{"cell": 1, "solution_energy_eV": {"PBEsol": -2.09, "RPBE": -1.24}, "barrier_eV": {"PBEsol": 1.81, "RPBE": 1.53}, "top_over_the_element_eV": {"PBEsol": -0.28, "RPBE": 0.29}, "end_over_start_eV": {"PBEsol": 1.46, "RPBE": 1.37}, "log10_of_the_hop's_rate_per_s": {"100 °C": {"r²SCAN": -9.3, "PBEsol": -11.6, "RPBE": -7.7, "spread": 3.9}, "400 °C": {"r²SCAN": 0.9, "PBEsol": -0.4, "RPBE": 1.7, "spread": 2.1}}, "in_r²SCAN": {"start's_distance_from_the_void_Å": 0.3, "at_the_start": {"neighbours": {"N": {"count": 7, "shortest_Å": 2.15, "mean_Å": 2.3}, "Ta": {"count": 10, "shortest_Å": 2.85, "mean_Å": 3.14}}, "charge_e": 2.01, "volume_Å³": 10.8, "moment_μB": 0.0}, "host_atoms_displaced_over_1_Å_at_the_start": {}, "rise_in_the_cell's_pressure_on_insertion_GPa": 1.08, "estimated_change_at_a_relaxed_volume_eV": {"solution_energy": -0.02, "barrier": -0.02}, "at_the_top": {"neighbours": {"N": {"count": 6, "shortest_Å": 2.1, "mean_Å": 2.37}, "Ta": {"count": 11, "shortest_Å": 2.74, "mean_Å": 3.3}}, "charge_e": 1.92, "volume_Å³": 12.1, "moment_μB": 0.0, "atoms_near": "N -1.82 0.12 1.04; N 0.88 1.41 1.44; N 1.31 -0.77 -1.61; N -1.24 -0.78 -1.77; N 0.24 -2.46 0.66; Ta 2.67 0.51 -0.34; N -1.34 2.52 0.00; Ta 0.05 -2.54 -1.48; Ta -2.65 -1.30 -0.33; N 1.59 2.30 -1.09; Ta -0.97 1.16 2.62; Ta 1.95 0.06 2.55; N 0.02 -0.60 3.19; Ta 0.21 0.19 -3.26; Ta 0.40 3.35 0.44; N -0.79 1.96 -2.71; Ta 2.30 -2.72 0.52"}, "moving_most_across_the_top": "the guest", "at_the_end": {"neighbours": {"N": {"count": 6, "shortest_Å": 2.07, "mean_Å": 2.35}, "Ta": {"count": 8, "shortest_Å": 2.76, "mean_Å": 3.06}}, "charge_e": 1.72, "volume_Å³": 12.2, "moment_μB": 0.0}, "jump_Å": 1.98, "neighbours_left_behind": 8, "other_atoms_that_moved_over_1_Å": [], "band": [[0.0, 0.0], [0.0, 0.05], [0.0, 0.0], [0.1, 0.32], [0.6, 1.19], [1.1, 1.67], [1.6, 1.54], [1.9, 1.5], [2.0, 1.65], [2.0, 1.52]], "other_bands'_tops_eV": ["1.97", "2.34 (unfinished)", "2.55 (unfinished)", "6.35 (unfinished)"], "proposed_paths_that_gave_no_band": 2, "moved_with_spin": false, "rise_in_the_cell's_pressure_from_start_to_top_GPa": 0.4}}, {"cell": 1, "solution_energy_eV": {"r²SCAN": -1.73, "PBEsol": -2.0, "RPBE": -1.34}, "barrier_eV": {"r²SCAN": 1.2, "PBEsol": 1.06, "RPBE": 1.22}, "top_over_the_element_eV": {"r²SCAN": -0.53, "PBEsol": -0.94, "RPBE": -0.12}, "end_over_start_eV": {"r²SCAN": 0.41, "PBEsol": 0.54, "RPBE": 0.44}, "log10_of_the_hop's_rate_per_s": {"100 °C": {"r²SCAN": -3.3, "PBEsol": -1.4, "RPBE": -3.6, "spread": 2.2}, "400 °C": {"r²SCAN": 4.1, "PBEsol": 5.2, "RPBE": 4.0, "spread": 1.2}}, "host_settled_by_eV": {"r²SCAN": 0.05}, "in_r²SCAN": {"start's_distance_from_the_void_Å": 0.5, "at_the_start": {"neighbours": {"N": {"count": 7, "shortest_Å": 2.16, "mean_Å": 2.36}, "Ta": {"count": 8, "shortest_Å": 2.79, "mean_Å": 3.2}}, "charge_e": 2.1, "volume_Å³": 11.8, "moment_μB": 0.0}, "host_atoms_displaced_over_1_Å_at_the_start": {}, "rise_in_the_cell's_pressure_on_insertion_GPa": 2.11, "estimated_change_at_a_relaxed_volume_eV": {"solution_energy": -0.11, "barrier": 0.07}, "at_the_top": {"neighbours": {"N": {"count": 6, "shortest_Å": 2.06, "mean_Å": 2.35}, "Ta": {"count": 10, "shortest_Å": 3.04, "mean_Å": 3.4}}, "charge_e": 2.18, "volume_Å³": 11.9, "moment_μB": 0.0}, "moving_most_across_the_top": "Ta, 3.3 Å from the guest", "at_the_end": {"neighbours": {"N": {"count": 6, "shortest_Å": 2.11, "mean_Å": 2.24}, "Ta": {"count": 10, "shortest_Å": 3.0, "mean_Å": 3.36}}, "charge_e": 2.29, "volume_Å³": 11.8, "moment_μB": 0.0}, "jump_Å": 2.75, "neighbours_left_behind": 9, "other_atoms_that_moved_over_1_Å": ["Ta 2.6"], "band": [[0.0, 0.0], [0.4, 0.25], [0.7, 1.14], [0.9, 0.98], [0.9, 0.93], [1.0, 0.99], [1.5, 0.87], [1.5, 0.98], [1.8, 1.07], [2.3, 0.72], [2.8, 0.36]], "other_bands'_tops_eV": ["2.70", "1.27 (unfinished)", "1.27 (unfinished)", "3.23 (unfinished)", "3.56 (unfinished)", "4.68 (unfinished)"], "moved_with_spin": false, "rise_in_the_cell's_pressure_from_start_to_top_GPa": -0.97}}, {"cell": 2, "doubts": ["Some of these results are doubtful; see the notes after them."], "solution_energy_eV": {"r²SCAN": -1.31, "PBEsol": -1.85, "RPBE": -1.08}, "barrier_eV": {"r²SCAN": 2.65, "PBEsol": 2.56, "RPBE": 2.3}, "top_over_the_element_eV": {"r²SCAN": 1.34, "PBEsol": 0.71, "RPBE": 1.22}, "end_over_start_eV": {"r²SCAN": 1.53, "PBEsol": 1.52, "RPBE": 1.26}, "log10_of_the_hop's_rate_per_s": {"100 °C": {"r²SCAN": -22.9, "PBEsol": -21.7, "RPBE": -18.1, "spread": 4.8}, "400 °C": {"r²SCAN": -6.7, "PBEsol": -6.0, "RPBE": -4.0, "spread": 2.7}}, "host_settled_by_eV": {"r²SCAN": 0.66}, "in_r²SCAN": {"start's_distance_from_the_void_Å": 0.2, "at_the_start": {"neighbours": {"N": {"count": 6, "shortest_Å": 2.25, "mean_Å": 2.35}, "Ta": {"count": 9, "shortest_Å": 2.84, "mean_Å": 3.1}}, "charge_e": 1.82, "volume_Å³": 12.2, "moment_μB": 0.0, "atoms_near": "N -1.71 1.29 -0.68; N 0.25 -0.72 -2.13; N 1.18 1.79 0.73; N 0.36 -2.10 1.00; N -0.94 0.25 2.27; N -1.81 -1.68 -0.23; Ta 0.15 -2.64 -1.04; Ta -1.43 -1.65 1.93; Ta 0.78 1.17 2.68; Ta 2.44 -0.69 -1.71; Ta -0.62 3.01 0.18; Ta -1.43 0.68 -2.69; Ta 2.19 2.09 -1.03; Ta -3.24 -0.08 0.04; Ta 2.49 -1.83 1.36; N 2.10 -0.28 2.72; N 0.42 3.16 -1.61"}, "host_atoms_displaced_over_1_Å_at_the_start": {"Ta": 1}, "rise_in_the_cell's_pressure_on_insertion_GPa": 1.47, "estimated_change_at_a_relaxed_volume_eV": {"solution_energy": -0.03, "barrier": -0.09}, "at_the_top": {"neighbours": {"N": {"count": 6, "shortest_Å": 2.07, "mean_Å": 2.31}, "Ta": {"count": 9, "shortest_Å": 2.9, "mean_Å": 3.22}}, "charge_e": 2.02, "volume_Å³": 12.0, "moment_μB": 0.0, "atoms_near": "N 0.36 -0.09 -2.04; N 0.45 -1.94 0.94; N -1.75 1.47 -0.61; N 1.09 1.98 0.77; N -1.91 -1.43 -0.07; N -0.98 0.43 2.24; Ta -1.50 -1.47 2.00; Ta 2.54 -0.32 -1.66; Ta 0.68 1.43 2.73; Ta -1.43 1.03 -2.62; Ta -0.71 3.13 0.26; Ta -3.26 0.18 0.12; Ta 2.53 -1.45 1.50; Ta 2.14 2.41 -0.97; N 2.05 0.02 2.83; Ta 0.31 -3.22 -1.48; N 2.05 -2.38 -1.68"}, "moving_most_across_the_top": "Ta, 3.6 Å from the guest", "at_the_end": {"neighbours": {"N": {"count": 5, "shortest_Å": 2.11, "mean_Å": 2.19}, "Ta": {"count": 10, "shortest_Å": 2.85, "mean_Å": 3.38}}, "charge_e": 2.19, "volume_Å³": 11.7, "moment_μB": 0.0}, "jump_Å": 2.07, "neighbours_left_behind": 6, "other_atoms_that_moved_over_1_Å": ["Ta 2.0"], "band": [[0.0, 0.0], [0.2, 0.63], [0.3, 2.6], [0.3, 2.31], [0.4, 1.83], [0.4, 1.56], [0.6, 1.46], [1.7, 1.12], [2.0, 0.99], [2.1, 1.23], [2.1, 1.59]], "band's_warnings": ["neb_end_point"], "other_bands'_tops_eV": ["2.85", "3.60 (unfinished)", "4.03 (unfinished)", "5.21 (unfinished)"], "moved_with_spin": false, "rise_in_the_cell's_pressure_from_start_to_top_GPa": 1.29}, "notes_on_the_results": {"doubts": ["The motion across the top is chiefly that of other atoms, so the barrier of the hopping atom's own step may differ.", "The host settled by 0.7 eV around this guest, so its cell is no longer quite the one that other guests met."]}}, {"cell": 2, "doubts": ["Some of these results are doubtful; see the notes after them."], "solution_energy_eV": {"r²SCAN": -0.44, "PBEsol": -0.98, "RPBE": -0.32}, "end_over_start_eV": {"r²SCAN": 0.39, "PBEsol": 1.17, "RPBE": 0.58}, "log10_of_the_hop's_rate_per_s": {"100 °C": {"r²SCAN": 1.1, "PBEsol": -9.7, "RPBE": -1.4, "spread": 10.8}, "400 °C": {"r²SCAN": 6.6, "PBEsol": 0.6, "RPBE": 5.2, "spread": 6.0}}, "in_r²SCAN": {"start's_distance_from_the_void_Å": 0.6, "at_the_start": {"neighbours": {"N": {"count": 6, "shortest_Å": 2.21, "mean_Å": 2.34}, "Ta": {"count": 9, "shortest_Å": 2.77, "mean_Å": 3.05}}, "charge_e": 1.71, "volume_Å³": 12.1, "moment_μB": 0.0}, "host_atoms_displaced_over_1_Å_at_the_start": {"Ta": 3}, "rise_in_the_cell's_pressure_on_insertion_GPa": 1.23, "estimated_change_at_a_relaxed_volume_eV": {"solution_energy": -0.03, "barrier": -0.14}, "at_the_top": {"neighbours": {"N": {"count": 6, "shortest_Å": 2.11, "mean_Å": 2.31}, "Ta": {"count": 11, "shortest_Å": 2.99, "mean_Å": 3.4}}, "charge_e": 2.04, "volume_Å³": 12.1, "moment_μB": 0.0, "atoms_near": "N -0.70 -1.82 -0.82; N 0.61 -0.86 1.87; N -0.32 2.08 0.55; N -2.11 -0.03 0.82; N -0.98 1.03 -1.90; N 2.63 0.82 0.34; Ta -0.77 -2.70 1.01; Ta 1.01 1.54 -2.38; Ta -2.72 1.03 -0.87; Ta 1.55 2.52 0.78; Ta -1.93 2.02 1.58; Ta 2.67 -0.84 1.63; Ta -2.72 -2.00 -1.13; N 2.61 0.31 -2.43"}, "moving_most_across_the_top": "N, 4.8 Å from the guest", "at_the_end": {"neighbours": {"N": {"count": 6, "shortest_Å": 2.12, "mean_Å": 2.3}, "Ta": {"count": 10, "shortest_Å": 2.98, "mean_Å": 3.37}}, "charge_e": 2.05, "volume_Å³": 12.1, "moment_μB": 0.0}, "jump_Å": 2.03, "neighbours_left_behind": 7, "other_atoms_that_moved_over_1_Å": ["Ta 1.7", "N 1.4", "N 1.4", "N 1.1", "N 1.1", "Ta 1.0"], "band": [[0.0, 0.0], [0.3, 0.31], [0.9, 0.46], [1.0, 0.47], [1.0, -0.08], [1.1, -0.16], [1.3, -0.23], [1.9, 0.75], [1.9, 0.7], [2.0, 0.92], [2.0, 0.36]], "band's_warnings": ["neb_end_point"], "other_bands'_tops_eV": ["2.70 (unfinished)", "3.82 (unfinished)", "1.23 (unfinished)"], "moved_with_spin": false, "rise_in_the_cell's_pressure_from_start_to_top_GPa": 1.84}, "notes_on_the_results": {"doubts": ["The motion across the top is chiefly that of other atoms, so the barrier of the hopping atom's own step may differ."]}}, {"cell": 3, "solution_energy_eV": {"r²SCAN": -1.84, "PBEsol": -2.45}, "barrier_eV": {"r²SCAN": 1.91, "PBEsol": 2.21, "RPBE": 1.76}, "top_over_the_element_eV": {"r²SCAN": 0.07, "PBEsol": -0.23, "RPBE": 0.25}, "end_over_start_eV": {"r²SCAN": 1.83, "PBEsol": 2.0, "RPBE": 1.62}, "log10_of_the_hop's_rate_per_s": {"100 °C": {"r²SCAN": -12.9, "PBEsol": -17.0, "RPBE": -10.8, "spread": 6.2}, "400 °C": {"r²SCAN": -1.2, "PBEsol": -3.4, "RPBE": 0.0, "spread": 3.4}}, "in_r²SCAN": {"start's_distance_from_the_void_Å": 0.3, "at_the_start": {"neighbours": {"N": {"count": 6, "shortest_Å": 2.18, "mean_Å": 2.28}, "Ta": {"count": 9, "shortest_Å": 2.89, "mean_Å": 3.29}}, "charge_e": 2.05, "volume_Å³": 11.7, "moment_μB": 0.0}, "host_atoms_displaced_over_1_Å_at_the_start": {}, "rise_in_the_cell's_pressure_on_insertion_GPa": 0.56, "estimated_change_at_a_relaxed_volume_eV": {"solution_energy": -0.01, "barrier": -0.05}, "at_the_top": {"neighbours": {"N": {"count": 5, "shortest_Å": 2.13, "mean_Å": 2.42}, "Ta": {"count": 10, "shortest_Å": 2.95, "mean_Å": 3.35}}, "charge_e": 1.89, "volume_Å³": 13.7, "moment_μB": 0.0}, "moving_most_across_the_top": "the guest", "at_the_end": {"neighbours": {"N": {"count": 4, "shortest_Å": 2.16, "mean_Å": 2.24}, "Ta": {"count": 9, "shortest_Å": 2.88, "mean_Å": 3.26}}, "charge_e": 1.92, "volume_Å³": 13.2, "moment_μB": 0.0}, "jump_Å": 2.35, "neighbours_left_behind": 8, "other_atoms_that_moved_over_1_Å": ["Ta 1.7"], "band": [[0.0, 0.0], [0.2, 0.63], [0.2, 1.48], [0.2, 1.46], [0.2, 1.48], [0.4, 1.43], [0.8, 1.51], [0.9, 1.53], [1.2, 1.6], [1.8, 1.96], [2.4, 1.81]], "other_bands'_tops_eV": ["2.66", "2.14 (unfinished)", "3.44 (unfinished)", "3.50 (unfinished)", "4.90 (unfinished)"], "moved_with_spin": false, "rise_in_the_cell's_pressure_from_start_to_top_GPa": 1.19}}, {"cell": 3, "doubts": ["Some of these results are doubtful; see the notes after them."], "solution_energy_eV": {"r²SCAN": -1.25, "PBEsol": -1.72, "RPBE": -0.9}, "barrier_eV": {"r²SCAN": 0.67, "PBEsol": 0.58, "RPBE": 0.55}, "top_over_the_element_eV": {"r²SCAN": -0.58, "PBEsol": -1.14, "RPBE": -0.35}, "end_over_start_eV": {"r²SCAN": 0.63, "PBEsol": 0.44, "RPBE": 0.54}, "log10_of_the_hop's_rate_per_s": {"100 °C": {"r²SCAN": 3.9, "PBEsol": 5.1, "RPBE": 5.5, "spread": 1.6}, "400 °C": {"r²SCAN": 8.2, "PBEsol": 8.8, "RPBE": 9.0, "spread": 0.8}}, "in_r²SCAN": {"start's_distance_from_the_void_Å": 0.8, "at_the_start": {"neighbours": {"N": {"count": 6, "shortest_Å": 2.18, "mean_Å": 2.32}, "Ta": {"count": 8, "shortest_Å": 2.79, "mean_Å": 3.17}}, "charge_e": 1.92, "volume_Å³": 12.1, "moment_μB": 0.0, "atoms_near": "N -1.74 0.22 -1.29; N -0.57 -2.07 -0.71; N 1.79 -1.07 0.93; N -0.57 2.22 0.15; N 0.70 0.83 -2.14; N -0.65 -0.88 2.27; Ta -2.33 1.23 0.93; Ta -0.28 -1.12 -2.57; Ta 1.23 -0.25 2.65; N 0.91 1.76 2.42; Ta -0.08 2.69 -1.68; N 2.25 -1.52 -1.81; Ta -2.64 -1.70 -0.93; Ta 3.33 -0.55 -0.29; Ta 1.60 -3.01 -0.18; N 3.02 1.59 0.43; Ta 1.53 3.04 0.93"}, "host_atoms_displaced_over_1_Å_at_the_start": {}, "rise_in_the_cell's_pressure_on_insertion_GPa": 0.91, "estimated_change_at_a_relaxed_volume_eV": {"solution_energy": -0.01, "barrier": -0.03}, "at_the_top": {"neighbours": {"N": {"count": 6, "shortest_Å": 2.16, "mean_Å": 2.41}, "Ta": {"count": 10, "shortest_Å": 2.8, "mean_Å": 3.47}}, "charge_e": 2.1, "volume_Å³": 13.1, "moment_μB": 0.0}, "moving_most_across_the_top": "Ta, 2.8 Å from the guest", "at_the_end": {"neighbours": {"N": {"count": 6, "shortest_Å": 2.21, "mean_Å": 2.36}, "Ta": {"count": 8, "shortest_Å": 2.84, "mean_Å": 3.37}}, "charge_e": 2.15, "volume_Å³": 12.7, "moment_μB": 0.0}, "jump_Å": 2.1, "neighbours_left_behind": 7, "other_atoms_that_moved_over_1_Å": ["Ta 2.2"], "band": [[0.0, 0.0], [0.1, 0.2], [0.3, 0.44], [0.5, 0.39], [0.8, 0.4], [1.3, 0.3], [1.5, 0.32], [1.6, 0.47], [1.9, 0.71], [2.0, 0.68], [2.1, 0.64]], "other_bands'_tops_eV": ["2.12 (unfinished)", "2.90 (unfinished)", "3.21 (unfinished)"], "moved_with_spin": false, "rise_in_the_cell's_pressure_from_start_to_top_GPa": 0.63}, "notes_on_the_results": {"doubts": ["The end lies under 0.05 eV below the top, on the band or in the single points, so the guest may fall straight back."]}}], "run_times": ["a search for paths on the learned potential PET-MAD-S 1.6 (118 atoms): 3,126 s on 16 vCPUs (AMD EPYC).", "r²SCAN relaxations and elastic bands in our DFT code, for a guest in a void, 11 runs (118 atoms): 665 to 7,392 s each on 16 vCPUs (AMD EPYC, AMD EPYC 9755, AMD EPYC 9R45, Intel Xeon).", "searches for saddles and their ends with a learned potential, and not DFT, 7 runs (118 atoms): 33 to 203 s each on one shared H100.", "r²SCAN relaxations and elastic bands in our DFT code, for a guest in a void, 10 runs (118 atoms): 14 to 89 s each on one H100.", "searches for lower electronic states, and single points in r²SCAN, PBEsol and RPBE, in our DFT code, 7 runs (117 to 118 atoms): 45 to 135 s each on one H100.", "searches for lower electronic states, and single points in r²SCAN, PBEsol and RPBE, in our DFT code, 3 runs (117 to 118 atoms): 2,008 to 4,622 s each on 16 vCPUs (AMD EPYC, Intel Xeon).", "a search for paths on the learned potential PET-MAD-S 1.6, 2 runs (118 atoms): 1,692 to 3,447 s each on 4 vCPUs (AMD EPYC, Intel Xeon).", "r²SCAN relaxation of an element's crystal in our DFT code (2 atoms): 12 s on 8 vCPUs (AMD EPYC).", "PBEsol relaxation of an element's crystal in our DFT code (2 atoms): 8 s on 8 vCPUs (AMD EPYC).", "RPBE relaxation of an element's crystal in our DFT code (2 atoms): 9 s on 8 vCPUs (AMD EPYC).", "searches for lower electronic states, and single points in r²SCAN, PBEsol and RPBE, in our DFT code (117 atoms): 42 s on one H200."]}